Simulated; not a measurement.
{"material": "amorphous Al₅₁Y₄₉ oxynitride with 43% N", "family": "amorphous high-κ oxides", "design": {"base": "Al", "second": "Y", "second_percent": 49, "third": null, "third_percent": 0, "fourth": null, "fourth_percent": 0, "nitrogen": 43}, "nominal_atomic_percent": {"Al": 22.82, "N": 23.76, "O": 31.49, "Y": 21.93}, "method": "One cell of this glass, which learned potentials quenched from the melt and DFT then relaxed. One cell's values scatter about the glass's. Springs kept the hot anions from pairing. So fast a quench leaves more disorder than a real glass has, and the composition may really crystallise or unmix. VASP then calculated the cells in r²SCAN+rVV10 at one k-point, without spin. A cell counts as relaxed if no force is over 0.15 eV/Å. A learned potential proposes how the ions follow a strain or a field, and directions in which it slides are pinned. That can leave one cell's modulus a fifth too high. The moduli are Voigt's averages, an upper bound. Neighbours are counted within 1.32 times the cation's usual distance to its three nearest anions, and their means are over the cations. The mean bond length averages each kind of bond's median. The formation energy is from the elements' crystals and molecules, whose runs had their own cutoff and k-meshes, with no correction. The electrons' responses are plain r²SCAN's. The spectrum is of independent electrons on a finer mesh, with the empty bands raised by HSE06's shift. Tauc's line is fitted where α is 30,000 to 200,000 per cm, and no gap is given where it ends well below the cells' lowest transitions. The index is at 633 nm, from ε∞ in a finite field, with that spectrum's dispersion.", "check_against_measurements": {"summary": "Against measurements on dense films and bulk glasses of oxides and oxynitrides, this method's mean error, and its root-mean-square error in a change, were: density 1% low and 5% (45 cases); Young's modulus 18% low and 21% (29 cases); index 1% high and 3% (34 cases); dielectric constant κ 3% low and 37% (76 cases); Tauc gap 13% low and 23% (31 cases, and 1 with no value). Over amorphous materials of all sorts, they were 1% high and 2% for 50 bond lengths, and 1% high and 13% for 53 coordination numbers. No formation energy or thermal conductivity was compared.", "properties": {"density": {"bar": "met", "least_change_taken_as_resolved": "12%"}, "Young's modulus": {"bar": "missed, with an error in a change of 21% (23% among films), against a bar of 11% and 64% for predicting no change", "least_change_taken_as_resolved": "26%"}, "refractive index": {"bar": "missed, with an error in a change of 4.1% among films, against a bar of 3.5% and 19% for predicting no change", "least_change_taken_as_resolved": "7%"}, "dielectric constant κ": {"bar": "missed, with an error in a change of 37% (45% among films), against a bar of 15% and 90% for predicting no change", "least_change_taken_as_resolved": "57%"}, "Tauc gap": {"bar": "missed, with an error in a change of 23%, against a bar of 9% and 39% for predicting no change", "least_change_taken_as_resolved": "26%"}, "mean bond length": {"bar": "missed, with an error in a change of 2.7% among films, against a bar of 2% and 22% for predicting no change", "least_change_taken_as_resolved": "4%"}, "mean coordination number": {"bar": "missed, with an error in a change of 13% (15% among films), against a bar of 10% and 69% for predicting no change", "least_change_taken_as_resolved": "17%"}}}, "atoms_in_the_cell": {"Al": 22, "N": 23, "O": 30, "Y": 21}, "density_g_per_cm3": 4.238, "youngs_modulus_gpa": 119.106, "mean_coordination": 4.907, "mean_bond_length_angstrom": 2.111, "formation_energy_ev_per_atom": -2.6, "static_dielectric_constant": 15.252, "refractive_index": 2.095, "tauc_gap_ev": 3.697, "bulk_modulus_gpa": 89.179, "shear_modulus_gpa": 46.62, "electronic_dielectric_constant": 4.193, "hse06_gap_between_levels_at_gamma_ev": 2.944, "failures": [], "structure_from_the_learned_potential": {"cubic_cell_side_angstrom": 10.878, "positions_angstrom": {"Al": [[6.41, 5.679, 2.492], [10.737, 9.214, 7.061], [9.333, 1.83, 10.404], [8.797, 6.91, 3.132], [8.018, 10.361, 8.743], [10.512, 5.885, 6.23], [5.941, 10.45, 10.852], [9.022, 3.807, 2.054], [1.326, 7.876, 1.03], [8.053, 0.882, 2.133], [4.517, 8.111, 0.865], [1.091, 3.307, 9.696], [5.96, 7.688, 4.961], [2.27, 4.246, 7.019], [3.082, 7.766, 3.481], [0.374, 0.514, 1.072], [2.335, 2.111, 3.725], [6.703, 9.096, 2.713], [8.169, 2.006, 7.145], [9.2, 4.309, 8.692], [1.231, 3.047, 1.403], [0.927, 6.299, 8.738]], "N": [[3.509, 8.873, 7.351], [0.957, 10.286, 7.991], [5.909, 9.483, 4.328], [7.23, 0.47, 7.419], [10.877, 4.757, 9.243], [0.134, 7.321, 7.303], [3.023, 7.24, 1.719], [1.357, 1.447, 2.329], [4.197, 9.828, 0.213], [8.33, 2.4, 1.065], [6.897, 3.191, 6.502], [10.686, 7.252, 2.064], [8.257, 5.51, 1.942], [6.072, 7.604, 1.777], [4.211, 6.99, 4.746], [1.134, 4.965, 5.786], [6.005, 4.147, 3.687], [1.39, 7.145, 10.256], [6.897, 8.036, 6.502], [6.926, 9.262, 9.735], [6.991, 10.454, 1.501], [1.15, 9.733, 0.999], [0.265, 1.971, 10.718]], "O": [[1.39, 1.646, 5.117], [9.677, 6.235, 4.638], [9.04, 5.185, 7.092], [3.946, 1.446, 3.501], [4.538, 1.109, 6.173], [10.307, 9.825, 5.338], [6.509, 6.355, 8.538], [1.498, 7.377, 4.281], [9.076, 9.381, 7.67], [10.762, 4.202, 1.643], [9.651, 1.745, 6.252], [9.044, 0.126, 10.07], [2.569, 5.668, 8.154], [3.844, 4.127, 6.198], [4.648, 7.228, 10.17], [1.901, 2.91, 8.153], [9.45, 3.482, 3.762], [5.878, 1.227, 10.205], [9.775, 0.165, 2.119], [8.085, 4.721, 9.999], [5.472, 5.0, 0.933], [2.233, 3.818, 3.064], [8.889, 7.421, 10.22], [8.532, 8.677, 3.049], [8.937, 2.545, 8.745], [7.118, 6.572, 4.064], [7.867, 1.064, 3.92], [2.24, 3.759, 0.12], [5.149, 3.598, 9.062], [2.711, 9.527, 3.669]], "Y": [[3.331, 5.644, 10.75], [10.088, 5.91, 0.285], [5.446, 8.322, 8.297], [0.737, 1.337, 7.164], [0.183, 9.054, 3.404], [6.443, 3.276, 10.843], [0.617, 5.411, 3.54], [8.446, 7.309, 7.962], [2.478, 7.149, 6.343], [3.983, 4.806, 4.146], [5.867, 1.987, 4.598], [7.863, 9.923, 5.66], [5.597, 4.764, 7.419], [10.184, 1.474, 4.181], [6.831, 6.577, 10.695], [2.288, 9.314, 9.396], [5.354, 1.583, 8.07], [3.143, 10.779, 1.936], [3.994, 10.102, 5.444], [7.932, 4.59, 4.95], [8.795, 9.268, 0.577]]}}, "structure_relaxed_by_dft": {"cubic_cell_side_angstrom": 10.853, "positions_angstrom": {"Al": [[6.401, 5.697, 2.496], [10.732, 9.2, 7.046], [9.314, 1.832, 10.382], [8.787, 6.901, 3.126], [8.0, 10.345, 8.723], [10.49, 5.872, 6.219], [5.93, 10.434, 10.818], [8.994, 3.806, 2.061], [1.332, 7.838, 1.024], [8.039, 0.876, 2.131], [4.495, 8.079, 0.855], [1.095, 3.294, 9.677], [5.946, 7.685, 4.954], [2.268, 4.214, 6.999], [3.087, 7.727, 3.465], [0.373, 0.501, 1.062], [2.317, 2.086, 3.724], [6.679, 9.089, 2.711], [8.135, 1.994, 7.142], [9.169, 4.297, 8.664], [1.223, 3.023, 1.401], [0.929, 6.273, 8.707]], "N": [[3.506, 8.836, 7.306], [0.975, 10.273, 7.979], [5.879, 9.479, 4.323], [7.178, 0.469, 7.412], [0.002, 4.735, 9.205], [0.144, 7.309, 7.285], [3.014, 7.219, 1.705], [1.337, 1.424, 2.335], [4.188, 9.804, 0.194], [8.318, 2.396, 1.07], [6.857, 3.187, 6.53], [10.661, 7.237, 2.053], [8.24, 5.509, 1.935], [6.053, 7.596, 1.77], [4.22, 6.948, 4.722], [1.116, 4.92, 5.777], [6.007, 4.131, 3.684], [1.397, 7.12, 10.216], [6.896, 8.031, 6.489], [6.929, 9.239, 9.726], [6.961, 10.444, 1.499], [1.158, 9.703, 0.962], [0.272, 1.966, 10.703]], "O": [[1.394, 1.609, 5.127], [9.656, 6.238, 4.637], [9.021, 5.177, 7.074], [3.935, 1.434, 3.489], [4.519, 1.125, 6.164], [10.299, 9.794, 5.323], [6.5, 6.364, 8.512], [1.51, 7.335, 4.267], [9.073, 9.383, 7.657], [10.735, 4.181, 1.646], [9.593, 1.719, 6.221], [9.033, 0.13, 10.046], [2.578, 5.637, 8.135], [3.835, 4.103, 6.17], [4.642, 7.224, 10.123], [1.926, 2.885, 8.145], [9.428, 3.486, 3.766], [5.853, 1.238, 10.167], [9.755, 0.152, 2.11], [8.06, 4.7, 9.977], [5.442, 5.008, 0.958], [2.213, 3.791, 3.069], [8.88, 7.402, 10.195], [8.508, 8.665, 3.037], [8.932, 2.532, 8.718], [7.102, 6.574, 4.054], [7.857, 1.049, 3.919], [2.237, 3.746, 0.129], [5.084, 3.678, 9.089], [2.704, 9.487, 3.645]], "Y": [[3.36, 5.594, 10.65], [10.075, 5.886, 0.287], [5.442, 8.337, 8.278], [0.691, 1.349, 7.171], [0.203, 9.032, 3.395], [6.411, 3.276, 10.848], [0.604, 5.376, 3.538], [8.443, 7.306, 7.94], [2.489, 7.12, 6.318], [3.972, 4.773, 4.113], [5.856, 1.97, 4.588], [7.862, 9.921, 5.634], [5.56, 4.798, 7.408], [10.164, 1.462, 4.166], [6.823, 6.569, 10.663], [2.272, 9.279, 9.396], [5.313, 1.649, 8.048], [3.142, 10.747, 1.922], [3.943, 10.106, 5.433], [7.915, 4.59, 4.96], [8.783, 9.246, 0.575]]}}, "run_times": ["melt and quench on the learned potential PET-MAD-S 1.6 (with VASP's single points, to correct its pressure), 6 runs (96 to 103 atoms): 6,403 to 7,623 s each on 4 vCPUs (AMD EPYC).", "r²SCAN+rVV10 relaxation in VASP, 6 runs (96 to 103 atoms): 308 to 1,053 s each on 16 vCPUs (AMD EPYC).", "r²SCAN response to a field in VASP, 4 runs (96 to 103 atoms): 1,475 to 2,536 s each on 16 vCPUs (AMD EPYC).", "r²SCAN+rVV10 force constants in VASP, 4 runs (96 to 103 atoms): 494 to 879 s each on 16 vCPUs (AMD EPYC).", "r²SCAN+rVV10 elastic constants in VASP, 6 runs (96 to 103 atoms): 1,014 to 1,592 s each on 16 vCPUs (AMD EPYC).", "HSE06 levels in VASP, 4 runs (96 to 103 atoms): 113 to 420 s each on 16 vCPUs (AMD EPYC, Intel Xeon).", "r²SCAN optical spectrum in VASP, 4 runs (96 to 103 atoms): 840 to 1,055 s each on 16 vCPUs (AMD EPYC)."]}